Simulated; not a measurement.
{"formula": "NaTaO3", "space_group": "Pnma", "property": "Seebeck coefficient against doping and temperature", "of": {"carriers": "electrons"}, "method": {"name": "Boltzmann equation at a constant relaxation time, on HSE06's bands with spin–orbit coupling, as our own script fitted them to its levels and r²SCAN's", "program": "The DFT code and BoltzTraP2 26.3.1", "known_error": "In our only tests with gaps over 1 eV in r²SCAN, on three oxides and TiCoSb, whose gaps reach 2.2 eV, it fell short of all 14 measured coefficients, typically by a third."}, "notes": ["BoltzTraP2 interpolated the bands from 341 k-points that symmetry leaves distinct, and misses further points near the edges by about 1 meV.", "Each mass is that of one parabolic band with as many electrons and the same conductivity or Seebeck coefficient.", "The values without an axis are for grains of all orientations side by side.", "While one sign of carrier conducts, the coefficient depends on how the relaxation time changes with energy, and not on its length. The second set of values has scattering in proportion to the density of states, which in doped crystals missed measurements by more, nearly always falling short, and sometimes had the wrong sign.", "Doping only moves the Fermi level in the static crystal's bands, which is crude at 10²¹ per cm³. Phonon drag and polarons are left out, and whether the crystal can be so doped or so heated isn't calculated.", "The remaining notes are on the crystal's structure and ground state.", "In a wide-gap oxide of Ti, V, Nb, Ta, Mo or W, the gap in r²SCAN is typically 0 to 15% below the measured edge of absorption, by our tests.", "With spin–orbit coupling a gap in r²SCAN is usually too narrow, so it needn't be nearer the real one than the gap without."], "structure": {"cell": {"a": 5.522, "b": 7.77, "c": 5.455}, "sites": [["Na", "4c", 0.0258, 0.25, 0.5047], ["Ta", "4a", 0, 0, 0], ["O", "4c", -0.0139, 0.25, 0.0693], ["O", "8d", 0.2129, 0.5355, 0.2881]], "relaxed_in": "r²SCAN", "starting_structure": "a measured one from the Crystallography Open Database"}, "values": {"net_doping_per_cm3": [1e+18, 1e+19, 1e+20, 1e+21], "seebeck_coefficient_microvolt_per_K": {"300 K": [-481, -294, -153, -65], "600 K": [-640, -444, -262, -112], "900 K": [-712, -515, -322, -145]}, "seebeck_coefficient_with_scattering_by_density_of_states_microvolt_per_K": {"300 K": [-366, -183, -63, -48], "600 K": [-507, -313, -149, -80], "900 K": [-601, -405, -224, -109]}, "seebeck_coefficient_by_axis_microvolt_per_K": {"a": {"300 K": [-494, -306, -159, -69], "600 K": [-651, -454, -270, -116], "900 K": [-720, -522, -328, -149]}, "b": {"300 K": [-467, -280, -147, -59], "600 K": [-627, -431, -251, -104], "900 K": [-701, -503, -311, -138]}, "c": {"300 K": [-492, -304, -157, -69], "600 K": [-649, -452, -269, -115], "900 K": [-719, -521, -327, -149]}}, "conductivity_over_relaxation_time_1e18_per_ohm_m_s": {"300 K": [0.051, 0.51, 4.9, 48], "600 K": [0.049, 0.49, 4.8, 47], "900 K": [0.048, 0.48, 4.7, 46]}, "conductivity_over_relaxation_time_by_axis_1e18_per_ohm_m_s": {"a": {"300 K": [0.043, 0.43, 4.4, 47], "600 K": [0.045, 0.45, 4.5, 47], "900 K": [0.045, 0.46, 4.6, 46]}, "b": {"300 K": [0.07, 0.68, 6.0, 53], "600 K": [0.059, 0.59, 5.7, 51], "900 K": [0.054, 0.54, 5.3, 49]}, "c": {"300 K": [0.041, 0.41, 4.2, 44], "600 K": [0.042, 0.42, 4.3, 44], "900 K": [0.043, 0.43, 4.3, 43]}}, "fermi_level_above_the_conduction_band_bottom_eV": {"300 K": [-0.07, 0.0, 0.09, 0.25], "600 K": [-0.21, -0.09, 0.04, 0.23], "900 K": [-0.39, -0.21, -0.03, 0.21]}, "conductivity_mass_in_electron_masses": {"300 K": [0.55, 0.56, 0.58, 0.59], "600 K": [0.58, 0.58, 0.58, 0.6], "900 K": [0.59, 0.59, 0.6, 0.61]}, "seebeck_mass_in_electron_masses": {"300 K": [0.91, 0.97, 1.4, 2.2], "600 K": [1.6, 1.6, 1.7, 2.1], "900 K": [1.8, 1.8, 1.9, 1.9]}, "highest_power_factor_over_relaxation_time_1e10_W_per_m_K2_s": {"300 K": 22, "600 K": 60, "900 K": 97}, "doping_at_that_power_factor_per_cm3": {"300 K": 6e+20, "600 K": 7e+20, "900 K": 9e+20}, "seebeck_coefficient_at_that_power_factor_microvolt_per_K": {"300 K": -86, "600 K": -131, "900 K": -151}, "with_a_coefficient_of_at_least_100_microvolt_per_K": {"highest_power_factor_over_relaxation_time_1e10_W_per_m_K2_s": {"300 K": 21}, "doping_at_that_power_factor_per_cm3": {"300 K": 4e+20}, "seebeck_coefficient_at_that_power_factor_microvolt_per_K": {"300 K": -101}}, "gap_of_these_bands_eV": 4.11}, "ground_state": {"method": "r²SCAN", "program": "dft", "energy_above_hull_meV_per_atom": 0, "magnetic_order": "none"}, "notes_on_the_results": {"notes": ["The bands are r²SCAN's, corrected by a fit to HSE06's own levels at 38 k-points. Near the edges the fit misses a point that is left out of it by about 2 meV, on average.", "The bands have a gap of 4.11 eV, against a gap of 3.12 eV in r²SCAN with spin–orbit coupling.", "Within 0.3 eV of their bottom, the conduction bands have minima at Γ (one valley), at Γ (one valley, 0.04 eV higher), at the zone-boundary point k = (0.5, 0, 0.5) (one valley, 0.19 eV higher) and at Γ (one valley, 0.24 eV higher). Here k is in the reciprocal axes of the conventional cell. Valleys with a barrier of under 15 meV between them count as one.", "The highest power factor is sought among the dopings of 10¹⁷ to 10²¹ per cm³ that give the coefficient the carriers' own sign, and leave the Fermi level within 0.5 eV of the gap. At 300 K its coefficient is under 100 μV/K in size, so the carriers' own conduction of heat would leave a poor thermoelectric."]}, "run_times": {"this_property": ["r²SCAN+SOC single point with band energies, 8 runs (20 atoms, 36 k-points): from 9 s (bands at 4 k-points) to 32 s (bands at 66 k-points) on 16 vCPUs (AMD EPYC), summing to 3.0 min.", "Gaussian-process model of a hybrid's correction to the bands, 3 runs: 3 to 5 s each on 4 vCPUs, summing to 11 s.", "HSE06+SOC single point with band energies, 4 runs (20 atoms, 3×3×3 k-mesh, light settings): from 53 s (bands at 6 k-points) to 66 s (bands at 9 k-points) on 32 vCPUs (AMD EPYC), summing to 4.1 min.", "BoltzTraP2, band interpolation and Boltzmann transport (20 atoms, 18 bands, 341 irreducible k-points): 10 s on 4 vCPUs (Intel Xeon).", "BoltzTraP2, band interpolation and search for valleys (20 atoms, 18 bands, 341 irreducible k-points): 4 s on 4 vCPUs (Intel Xeon).", "Together these used 3.0 vCPU-hours."]}}